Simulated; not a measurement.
{"formula": "LiRh3Cd4", "space_group": "I4/mmm", "property": "Bader charges", "method": {"name": "r²SCAN, with Bader's analysis of the density", "program": "our DFT code", "known_error": "In our tests on over 100 crystals, our DFT code's and VASP's mean charges of an element differed by 0.01 e in the median, and by about 0.3 e at most, in perchlorates, where our DFT code's match a calculation with all the electrons."}, "notes": ["Sites are numbered by element in the order of the structure's list, and are given only where an element's atoms differ by 0.05 e or more.", "A Bader charge is not an oxidation state: in a salt it's usually smaller, and in an alloy it also counts how the atoms share the space.", "Our own script averages the atoms' charges, and gives any maximum of the density on a bond between two like atoms of a non-metal or metalloid to those atoms.", "Electrons between the atoms, as in an electride, count as an atom's unless the density has a maximum there."], "structure": {"cell": {"a": 4.524, "c": 12.759}, "sites": [["Li", "2a", 0, 0, 0], ["Rh", "2b", 0, 0, 0.5], ["Rh", "4e", 0, 0, 0.2521], ["Cd", "8g", 0, 0.5, 0.1261]], "relaxed_in": "r²SCAN", "starting_structure": "a calculated one from the Alexandria database"}, "values": {"mean_charges_e": {"Li": 0.86, "Rh": -0.53, "Cd": 0.19}, "charges_of_unlike_sites_e": {"Rh1": -0.64, "Rh2": -0.48}, "mean_basin_volumes_Å3": {"Li": 3.5, "Rh": 18.8, "Cd": 17.7}}, "ground_state": {"method": "r²SCAN", "program": "our DFT code", "energy_above_hull_meV_per_atom": 0, "magnetic_order": "none"}, "run_times": {"this_property": ["Our DFT code, r²SCAN single point with Bader charges (8 atoms, 800 k-points): 37 s on 4 vCPUs (Intel Xeon)."]}}